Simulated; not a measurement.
{"formula": "SiO2", "space_group": "R-3", "property": "elastic stiffness", "method": {"name": "r²SCAN, from the stresses under strains of about 1% with the atoms relaxed, at 0 K", "program": "dft", "known_error": "In our tests of r²SCAN on semiconductors and insulators without moments, the bulk modulus was typically 6% from the measured one (167 crystals), and the shear modulus 4%, mostly too high (57)."}, "notes": ["The constants are the independent ones, in Voigt's notation, with x along a and y in the plane of a and b.", "The first three moduli are a polycrystal's, as Hill's means of Reuss's and Voigt's bounds, and they give the sound speeds and the Debye temperature. The hydrostatic bulk modulus is a single crystal's, in the limit of zero pressure. The minimum conductivity is Cahill's estimate of what vibrations alone would carry in the same solid fully disordered, at high temperature, and isn't the crystal's.", "An elastically stable crystal can still have unstable vibrations.", "The remaining notes are on the crystal's structure and ground state.", "The gap in r²SCAN is typically 20 to 30% too narrow, by our tests."], "caution": "Some of these results are doubtful; see the notes after them.", "structure": {"cell": {"a": 12.51, "c": 7.118}, "sites": [["Si", "18f", 0.0186, 0.2512, 0.036], ["O", "18f", 0.022, 0.7268, 0.7597], ["O", "18f", 0.0946, 0.8673, 0.0637]], "relaxed_in": "r²SCAN", "starting_structure": "a calculated one from the Materials Project"}, "values": {"bulk_modulus_GPa": 11.7, "shear_modulus_GPa": 13.2, "young_modulus_GPa": 28.8, "poisson_ratio": 0.09, "elastically_stable": true, "elastic_constants_GPa": {"C11": 60.4, "C12": 28.2, "C13": -10.8, "C33": 15.0, "C44": 11.8, "C14": -2.6, "C15": 7.1}, "density_g_per_cm3": 1.86, "hydrostatic_bulk_modulus_GPa": 6.8, "bulk_modulus_bounds_GPa": [6.8, 16.6], "shear_modulus_bounds_GPa": [9.9, 16.6], "universal_anisotropy_index": 4.8, "bulk_over_shear_modulus": 0.88, "young_moduli_along_x_y_z_GPa": [34.4, 34.4, 12.4], "linear_compressibilities_along_x_y_z_per_TPa": [23.5, 23.5, 101], "longitudinal_sound_speed_km_per_s": 3.96, "transverse_sound_speed_km_per_s": 2.66, "mean_sound_speed_km_per_s": 2.91, "debye_temperature_K": 331, "minimum_lattice_thermal_conductivity_W_per_m_K": 0.76}, "measured": ["Measured on SiO2 (α-quartz, P3121): Debye temperature 558 K (low-temperature limit).", "Measured on SiO2 (quartz, P3121): Debye temperature 560 K (single crystal, low-temperature limit).", "Measured on SiO2 (amorphous): Debye temperature 498.5 K (298 K, from elastic constants, ultrasonic pulse).", "Measured on SiO2 (amorphous): Poisson's ratio 0.164.", "Measured on SiO2 (amorphous, fused silica): Poisson's ratio 0.165 (298 K).", "Measured on SiO2 (amorphous): Poisson's ratio 0.17 (glass).", "Measured on SiO2 (amorphous): Young's modulus 73 GPa (bulk).", "Measured on SiO2 (amorphous, vitreous): Young's modulus 73 GPa (298 K).", "Measured on SiO2 (amorphous, fused quartz): Young's modulus 73.1 GPa.", "Measured on SiO2 (P42/mnm): bulk modulus 300 GPa (polycrystal, ultrasonic velocities and Archimedes density).", "Measured on SiO2 (amorphous, fused quartz): bulk modulus 36.5 GPa (approximate).", "Measured on SiO2 (amorphous, fused silica): bulk modulus 36.9 GPa (Corning 7940).", "Measured on SiO2 (amorphous, fused quartz): density 2200 kg/m³ (298 K).", "Measured on SiO2 (amorphous, fused silica): density 2.21 g/cm³ (298 K).", "Measured on SiO2 (amorphous, fused quartz fiber): density 2.2 g/cm³.", "Measured on SiO2 (amorphous): longitudinal speed of sound 5.95 km/s.", "Measured on SiO2 (α-quartz, P3121): longitudinal speed of sound 6030 m/s (isotropic average, natural mineral).", "Measured on SiO2 (amorphous): longitudinal speed of sound 5968 m/s (293 K).", "Measured on SiO2 (C2/c): mean speed of sound 5.042 km/s (measured elastic constants).", "Measured on SiO2 (amorphous, glass): shear modulus 31 GPa.", "Measured on SiO2 (amorphous, fused quartz): shear modulus 31 GPa (293 K).", "Measured on SiO2 (amorphous, vitreous silica): transverse speed of sound 3.75 km/s (ultrasonics).", "Measured on SiO2 (amorphous): transverse speed of sound 3.76 km/s.", "Measured on SiO2 (amorphous): transverse speed of sound 3.75 km/s (approximate)."], "ground_state": {"method": "r²SCAN", "program": "dft", "energy_above_hull_meV_per_atom": 16, "magnetic_order": "none"}, "notes_on_the_results": {"notes": ["The crystal is so anisotropic that its polycrystal's moduli are only a rough guide.", "The remaining notes are on the crystal's structure and ground state.", "The crystal lies 16 meV per atom above another structure of this formula, a measured one (COD 9005017) in space group P3_221."]}, "run_times": {"this_property": ["r²SCAN relaxation in a fixed cell for the elastic constants, 5 runs (18 atoms, 4×4×4 k-mesh): from 7 s (1 step) to 20 s (6 steps) on 16 vCPUs (AMD EPYC), summing to 78 s."]}}